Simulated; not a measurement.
{"formula": "DyCo2Ge2", "space_group": "I4/mmm", "property": "relaxed structure and formation energy", "method": {"name": "r²SCAN", "program": "our DFT code", "known_error": "On magnetic metals in our tests, it missed measured formation enthalpies by 0.08 eV per atom and volumes by 2% on average. Its competing phases and elements may have used one too. Put on one zero, their energies agreed within 0.13 meV per atom in nine of ten, but about one magnetic run in fifty ended in another state."}, "notes": ["A learned potential took the relaxation's first steps, and DFT finished it. No distortion of lower symmetry was looked for, except any that an order of spins or orbitals brings, so the crystal may be unstable against one.", "The hull is built from a list of measured and predicted phases of these elements, in the same method. Most of those were relaxed by a learned potential and then loosely by DFT, which in a few left the potential's cell as it was.", "The states at the Fermi level are averaged over about 0.1 eV.", "The formation energy is relative to hcp Dy (taken without spin, though weak 5d moments would lower it by about 20 meV per atom), ferromagnetic fcc Co (lower in r²SCAN than its usual form) and diamond Ge.", "Our list of phases has no other structure of this formula, so none was compared.", "Dy is calculated as trivalent, with its 4f electrons held in the core, so their moment and levels are left out. Its PAW file is pslibrary's, regenerated with an added f projector that was set by agreement with VASP.", "Holding 4f in the core leaves false steps in formation energy from one lanthanide to the next. The energy above the hull mostly cancels these steps. r²SCAN puts the magnetic metals Cr, Fe and Co too low in energy beside many of their compounds, so one that has been made can seem unstable, most of all where that element is among its competing phases. In our tests, the formation energies of CoSb, Co₂P, Zr₂Co, HfCo₂, FeGe, FeSi and Cr₃Si lay about 0.1 to 0.2 eV per atom above measured ones, but those of Pt's alloys with Cr or Fe (CrPt₃, FePt, FePt₃ and Fe₃Pt) lay about as far below. A frozen 4f shell overstates the lanthanides' contraction. In our r²SCAN tests against measured cells, insulators' volumes were typically 2% too large with Pr or Nd and 1 to 2% too small with Dy to Tm, against 0.5% too large with Y, La or Lu.", "r²SCAN can give a metal moments that are too large, or that the real one lacks, and can choose the wrong order."], "caution": "Some of these results are doubtful; see the notes after them.", "structure": {"cell": {"a": 3.996, "c": 9.828}, "sites": [["Dy", "2a", 0, 0, 0], ["Co", "4d", 0, 0.5, 0.25], ["Ge", "4e", 0, 0, 0.3698]], "relaxed_in": "r²SCAN", "before_relaxation": {"source": "a calculated one from the Materials Project", "space_group": "I4/mmm", "cell": {"a": 3.919, "c": 10.049}, "sites": [["Dy", "2a", 0, 0, 0], ["Co", "4d", 0, 0.5, 0.25], ["Ge", "4e", 0, 0, 0.3718]]}}, "values": {"formation_energy_eV_per_atom": -0.565, "energy_above_hull_meV_per_atom": 0, "band_gap_eV": 0.0, "states_at_fermi_level_per_eV_per_atom": 0.49, "unenhanced_sommerfeld_coefficient_mJ_per_K2_per_mol_of_atoms": 1.15, "density_g_per_cm3": 9.01, "volume_Å3_per_atom": 15.69, "magnetic_order_without_4f_moments": "antiferromagnetic", "kind_of_order_is_decided_in_this_method": true, "net_moment_without_4f_moments_μB_per_formula_unit": 0.0, "dimensions_of_bonding": 3, "is_polar": false, "nearest_neighbours_Å": {"Co–Ge": 2.32, "Dy–Ge": 3.1}, "neighbours": {"Dy": "8 Ge at 3.10 Å and 8 Co at 3.17 Å [2 more Ge at 3.63 Å]", "Co": "4 Ge at 2.32 Å, 4 Co at 2.83 Å and 4 Dy at 3.17 Å", "Ge": "4 Co at 2.32 Å, 1 Ge at 2.56 Å and 4 Dy at 3.10 Å [1 more Dy at 3.63 Å]"}, "shortest_distances_of_other_pairs_Å": {"Dy–Dy": 4.0}, "lowest_mixture_of_other_formulas": [{"formula": "Dy2Co3Ge5", "space_group": "C2/c", "share_of_atoms": 0.571, "formation_energy_eV_per_atom": -0.541, "structure_is_from": "the Materials Project"}, {"formula": "Dy3Co2Ge4", "space_group": "C2/m", "share_of_atoms": 0.257, "formation_energy_eV_per_atom": -0.739, "structure_is_from": "the Materials Project"}, {"formula": "Co", "share_of_atoms": 0.171}], "energy_above_that_mixture_meV_per_atom": -66}, "measured": ["The measured magnetic order of its Dy atoms is antiferromagnetic, down to 1.8 K, by magnetisation and specific heat, on a single crystal (Kong et al., arXiv:1311.3321, 2013). The calculation holds the 4f electrons of Dy in the core, and so leaves out their moments.", "The measured Néel temperature of its Dy atoms is 16 ± 0.7 K, from heat capacity, resistivity and magnetisation, on a single crystal (Kong et al., arXiv:1311.3321, 2013). The calculation holds the 4f electrons of Dy in the core, and so leaves out their moments.", "The measured Weiss temperature is −16 ± 2.4 K, from the magnetic susceptibility, on a single crystal (Kong et al., arXiv:1311.3321, 2013). The calculation holds the 4f electrons of Dy in the core, and so leaves out their moments.", "The measured effective moment of the f ion is 10.4 μB, from the magnetic susceptibility, on a single crystal (Kong et al., arXiv:1311.3321, 2013).", "A real order can be non-collinear, or repeat over a longer distance than any of the few arrangements that are calculated."], "notes_on_the_results": {"notes": ["The relaxed crystal is itself among the listed phases, one from the Materials Project, and the Materials Project or the COD lists a sample in its space group.", "In its magnetic order, a distortion strains the crystal by up to 1.1%, which is averaged out in the structure that is given."]}, "run_times": {"relaxation_and_ground_state": ["The learned potential PET-OMat, first guess at the structure, which DFT may not use (5 atoms): 9 s on 4 vCPUs (AMD EPYC).", "Our DFT code, r²SCAN single point, 26 runs: from 4 s (5 atoms, 576 k-points, light settings) to 85 s (10 atoms, 288 k-points, spin-polarised, light settings) on 4 vCPUs, summing to 8.9 min.", "Our DFT code, r²SCAN relaxation, 4 runs: from 9 s (5 atoms, 512 k-points, spin-polarised, 5 steps) to 40 s (10 atoms, 256 k-points, spin-polarised, 6 steps) on 4 vCPUs, summing to 91 s.", "Our DFT code, r²SCAN single point, 2 runs (10 atoms, spin-polarised, light settings): 4.0 min (196 k-points) and 5.3 min (200 k-points) on 4 vCPUs (Intel Xeon).", "Our DFT code, r²SCAN single point with band energies (10 atoms, 600 k-points, bands at 252 k-points, spin-polarised): 77 s on 4 vCPUs (AMD EPYC 9R45).", "Together these used 85 vCPU-minutes."]}}